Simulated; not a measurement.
{"formula": "Rb2Sc2In2O7", "space_group": "P-31m", "property": "relaxed structure and formation energy", "method": {"name": "r²SCAN", "program": "dft", "known_error": "On oxides and halides in our tests, it missed measured formation enthalpies by 0.07 eV per atom and volumes by 1% on average. Its competing phases and elements may have used any of our builds. Put on one zero, their energies agreed within 0.13 meV per atom in nine of ten, but about one magnetic run in fifty ended in another state."}, "notes": ["A learned potential took the relaxation's first steps, and DFT finished it. No distortion of lower symmetry was looked for, except any that an order of spins or orbitals brings, so the crystal may be unstable against one.", "The hull is built from a list of measured and predicted phases of these elements, in the same method. Most of those were relaxed by a learned potential and then loosely by DFT, which in a few left the potential's cell as it was.", "In our tests the cohesive energies of 22 transition metals missed by 0.4 eV per atom on average, and a compound carries its elements' errors in proportion.", "A label such as O1 counts that element's sites, in the structure's order.", "The formation energy is relative to bcc Rb, hcp Sc (ferromagnetic in r²SCAN, unlike the real metal; the moments lower that metal by about 40 meV per Sc atom), tetragonal In and O₂ molecules.", "Our list of phases has no other structure of this formula, so none was compared.", "The gap in r²SCAN is typically 20 to 30% too narrow, by our tests."], "values": {"formation_energy_eV_per_atom": -2.523, "energy_above_hull_meV_per_atom": 30, "cohesive_energy_eV_per_atom": 5.16, "band_gap_eV": 3.23, "gap_is_direct": true, "least_direct_gap_eV": 3.23, "density_g_per_cm3": 5.09, "volume_Å3_per_atom": 15.11, "magnetic_order": "none", "dimensions_of_bonding": 3, "is_polar": false, "nearest_neighbours_Å": {"In–O": 2.03, "Sc–O": 2.13, "Rb–O": 3.07}, "neighbours": {"Rb": "9 O (6 at 3.07 and 3 at 3.21 Å) and 3 Rb at 3.21 Å", "Sc": "6 O at 2.13 Å [ScO₆ octahedron, angles 82 to 93°]", "In": "4 O (1 at 2.03 and 3 at 2.06 Å) [InO₄ tetrahedron, angles 103 to 115°]", "O1": "2 In at 2.03 Å (180° apart) and 6 Rb at 3.21 Å", "O2": "1 In at 2.06 Å, 2 Sc at 2.13 Å and 2 Rb at 3.07 Å"}, "shortest_distances_of_other_pairs_Å": {"Sc–Sc": 3.21, "In–In": 3.26, "Sc–In": 3.6, "Rb–Sc": 3.67, "Rb–In": 3.8}, "lowest_mixture_of_other_formulas": [{"formula": "RbInO2", "space_group": "R-3m", "share_of_atoms": 0.615, "formation_energy_eV_per_atom": -1.737, "structure_is_by_analogy": true}, {"formula": "Sc2O3", "space_group": "Ia-3", "share_of_atoms": 0.385, "formation_energy_eV_per_atom": -3.857, "structure_is_from": "the Materials Project"}], "energy_above_that_mixture_meV_per_atom": 30}, "structure": {"cell": {"a": 5.562, "c": 7.334}, "sites": [["Rb", "2c", "1/3", "2/3", 0], ["Sc", "2d", "1/3", "2/3", 0.5], ["In", "2e", 0, 0, 0.2774], ["O", "1a", 0, 0, 0], ["O", "6k", 0.3615, 0, 0.3412]], "relaxed_in": "r²SCAN", "before_relaxation": {"source": "a calculated one, made by putting other elements into a structure from the Materials Project or the Crystallography Open Database and relaxing it with the learned potential PET-OMat", "space_group": "P-31m", "cell": {"a": 5.63, "c": 7.415}, "sites": [["Rb", "2c", "1/3", "2/3", 0], ["Sc", "2d", "1/3", "2/3", 0.5], ["In", "2e", 0, 0, 0.2781], ["O", "1a", 0, 0, 0], ["O", "6k", 0.3617, 0, 0.3422]]}}, "notes_on_the_results": {"notes": ["Through its 6 O, Sc shares edges with 3 Sc, and corners with 6 In. Through its 4 O, In shares corners with 6 Sc and 1 In (In–O–In 180°). That count leaves out Rb.", "No moments survive from a start with parallel spins.", "The band gap is direct, at Γ."]}, "run_times": {"relaxation_and_ground_state": ["The learned potential PET-MAD, first guess at the structure, which DFT may not use (13 atoms): 13 s on 4 vCPUs (AMD EPYC).", "r²SCAN single point, 2 runs (13 atoms): 9 s (48 k-points, spin-polarised) and 12 s (245 k-points) on 4 vCPUs (Intel Xeon 6975P-C).", "r²SCAN relaxation (13 atoms, 48 k-points, 4 steps): 8 s on 4 vCPUs (AMD EPYC).", "r²SCAN single point with band energies, 2 runs (13 atoms, 48 k-points): 10 s (bands at 3 k-points) and 13 s (bands at 54 k-points) on 4 vCPUs (Intel Xeon).", "Together these used 4.3 vCPU-minutes."]}}